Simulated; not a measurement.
{"formula": "RbTlNpTe3", "space_group": "P2_1/m", "property": "altermagnetism and spin splitting", "method": {"name": "r²SCAN+rVV10", "program": "dft", "known_error": "Its classing of a given order agreed with a second analysis for all 137 antiferromagnets in our tests, so it is as sure as the calculated order and structure."}, "notes": ["These values belong to the calculated collinear order, which may well not be the real one, and another order would have others.", "The values leave out spin–orbit coupling.", "The remaining notes are on the crystal's structure and ground state.", "A partly filled 5f shell has several states in r²SCAN, and a calculation can end in one that is up to 0.1 eV per atom above the lowest, with another gap and another ranking of the magnetic orders. In our tests, r²SCAN's volumes for metals with moments on uranium, plutonium or americium ran from 6% too small to 15% too large.", "The moments on neptunium are the spins alone, without the orbital moment, which opposes the spin and is usually as large or larger. The real moments on neptunium, and their order, may be quite different, and in many such metals they vanish.", "DFT can miss strong correlation in the 5f bands of neptunium, so the real states at the Fermi level may be quite different.", "r²SCAN+rVV10 can give a metal moments that are too large, or that the real one lacks, and can choose the wrong order."], "caution": "The crystal's structure or ground state is in some doubt; see the notes after the results.", "values": {"is_altermagnet": false, "largest_spin_moment_within_a_sphere_μB": 3.62}, "structure": {"cell": {"a": 10.091, "b": 4.409, "c": 10.37, "beta": 103.43}, "sites": [["Rb", "2e", 0.1784, 0.25, 0.2162], ["Tl", "2e", 0.1187, 0.25, 0.5457], ["Np", "2e", 0.6517, 0.25, 0.1618], ["Te", "2e", 0.1296, 0.25, 0.8427], ["Te", "2e", 0.5647, 0.25, 0.8524], ["Te", "2e", 0.6722, 0.25, 0.4632]], "relaxed_in": "r²SCAN+rVV10", "starting_structure": "a calculated one from the Alexandria database"}, "ground_state": {"method": "r²SCAN+rVV10", "program": "dft", "energy_above_hull_meV_per_atom": 76, "magnetic_order": "antiferromagnetic", "kind_of_order_is_decided_in_this_method": false}, "notes_on_the_results": {"notes": ["In the calculated order, spins are parallel out to 7.72 Å, and opposed in all of the Np–Np pairs at 8.57 Å and in none at 8.75 Å. The real crystal's pattern can be another.", "It isn't an altermagnet, since a translation takes one spin's atoms to the other's, which makes the two spins' bands the same at every k-point. None of the orders that were searched is one.", "The remaining notes are on the crystal's structure and ground state.", "The magnetic order is undecided, since the lowest states are too close to rank with confidence.", "Spin–orbit coupling takes the ground state's density of states at the Fermi level from 0.25 to 0.44 per eV per atom."]}}